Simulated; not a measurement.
{"formula": "EuNi6S8", "space_group": "R-3", "property": "plasma frequency and Fermi velocity", "method": {"name": "r²SCAN", "program": "The DFT code and BoltzTraP2 26.3.1", "known_error": "In our tests on 28 metals, its plasma frequencies missed the measured ones by 13% in the median and were mostly too high, most of all in the magnets Fe and FeSn, at 1.7 and 2.6 times the measured."}, "notes": ["BoltzTraP2 interpolated the bands from 1136 irreducible k-points. The sums over the Fermi surface are at 300 K, without spin–orbit coupling. The plasma frequency is Drude's, unscreened. All electrons are taken to have one mean free path λ, which isn't calculated. Correlations that make electrons heavier are left out.", "r²SCAN puts europium's filled 4f states too high, so the real crystal may be a semiconductor, with no Fermi surface.", "These are the figures of the magnetic order that is given, and can change much with that order.", "The remaining notes are on the crystal's structure and ground state.", "r²SCAN can make the volume of a compound of divalent Eu 5% too small.", "r²SCAN can choose the wrong magnetic order in a metal."], "caution": "The crystal's structure or ground state is in some doubt; see the notes after the results.", "structure": {"cell": {"a": 8.861, "c": 10.948}, "sites": [["Eu", "3a", 0, 0, 0], ["Ni", "18f", 0.0223, 0.1977, 0.3915], ["S", "6c", 0, 0, 0.2594], ["S", "18f", 0.0266, 0.4012, 0.2465]], "relaxed_in": "r²SCAN", "starting_structure": "a calculated one from the Materials Project"}, "values": {"plasma_frequency_eV": 0.97, "rms_fermi_velocity_1e5_m_per_s": 1.22, "resistivity_times_mean_free_path_1e-16_ohm_m2": 71.8, "lowest_plasma_frequency_eV": 0.9, "highest_plasma_frequency_eV": 1.1, "resistivity_times_mean_free_path_along_best_axis_1e-16_ohm_m2": 61.5, "resistivity_times_mean_free_path_along_worst_axis_1e-16_ohm_m2": 78.3, "spin_polarisation_of_current_percent": 96}, "ground_state": {"method": "r²SCAN", "program": "dft", "energy_above_hull_meV_per_atom": 92, "magnetic_order": "ferromagnetic"}, "notes_on_the_results": {"notes": ["The plasma frequency is 0.90 eV in the ab plane and 1.10 along c, with a root mean square of 0.97.", "The resistivity times λ is 78.3 × 10⁻¹⁶ Ω m² in the ab plane and 61.5 along c, with a harmonic mean of 71.8.", "The mean plasma frequency is 0.96 eV for the majority spin and 0.14 eV for the minority spin, which add in squares. In these sums the two spins have 0.39 and 0.01 states per eV and atom, with root-mean-square velocities of 1.22 and 1.12 × 10⁵ m/s. With one relaxation time, the current's spin polarisation is 96%, in favour of the majority spin.", "The remaining notes are on the crystal's structure and ground state.", "r²SCAN puts europium's filled 4f states too high, which often closes a gap, and then makes its magnetic order unreliable. In that functional the crystal's electrons nearly fill whole bands, so the real one may well be a semiconductor."]}, "run_times": {"this_property": ["r²SCAN single point with band energies, 9 runs (15 atoms, 432 k-points, spin-polarised): from 30 s (bands at 59 k-points) to 67 s (bands at 379 k-points) on 16 vCPUs, summing to 7.3 min.", "BoltzTraP2, band interpolation and Boltzmann transport, 4 runs (15 atoms, 17 bands): from 5 s (59 irreducible k-points) to 13 s (1,136 irreducible k-points) on 4 vCPUs (AMD EPYC), summing to 33 s.", "Together these used 2.0 vCPU-hours."]}}